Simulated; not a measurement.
{"formula": "SrPbBi2TiNb2O12", "space_group": "I4mm", "property": "spin–orbit splittings at the band edges", "method": {"name": "r²SCAN with spin–orbit coupling", "program": "dft", "known_error": "In our tests on 11 semiconductors with no atom heavier than tellurium, r²SCAN's split-off energies were typically 5% under the measured ones (in Carrier and Wei, arXiv:cond-mat/0403409), while its gaps are usually too narrow, and its spin splittings have had only one test against measurement (Sakano et al., arXiv:1205.3005)."}, "notes": ["The bands, and so the gap, were made self-consistent with spin–orbit coupling, with no atom moved.", "Coordinates of k are in the reciprocal axes of the conventional cell.", "The remaining notes are on the crystal's structure and ground state.", "The gap in r²SCAN is typically 20 to 30% too narrow, by our tests."], "structure": {"cell": {"a": 3.912, "c": 32.517}, "sites": [["Sr", "2a", 0, 0, -0.0001], ["Pb", "2a", 0, 0, 0.1178], ["Bi", "2a", 0, 0, 0.2715], ["Bi", "2a", 0, 0, 0.8464], ["Ti", "2a", 0, 0, 0.559], ["Nb", "2a", 0, 0, 0.433], ["Nb", "2a", 0, 0, 0.687], ["O", "2a", 0, 0, 0.3758], ["O", "2a", 0, 0, 0.4993], ["O", "2a", 0, 0, 0.6199], ["O", "2a", 0, 0, 0.7446], ["O", "4b", 0, 0.5, 0.0585], ["O", "4b", 0, 0.5, 0.1812], ["O", "4b", 0, 0.5, 0.3094], ["O", "4b", 0, 0.5, 0.4404]], "relaxed_in": "r²SCAN", "starting_structure": "a calculated one from the Materials Project"}, "values": {"r²SCAN_gap_without_the_coupling_eV": 1.62, "r²SCAN_gap_with_the_coupling_eV": 1.61, "valence_top_at": "near k = (0.5, 0, 0)", "conduction_bottom_at": "near k = (0, 0, 0.86)", "valence_spin_splitting_meV": 0, "valence_spin_splitting_coefficient_α_eV_Å": "under 0.05", "conduction_spin_splitting_meV": 0, "conduction_spin_splitting_coefficient_α_eV_Å": "under 0.05"}, "ground_state": {"method": "r²SCAN", "program": "dft", "energy_above_hull_meV_per_atom": 25, "magnetic_order": "none"}, "notes_on_the_results": {"notes": ["Without the coupling, neither edge is a threefold level that lies clear of the other bands, so no split-off energy is given.", "Spins at the valence edge: the band's two branches lie within 1 meV of each other. Near the zone-boundary point k = (0.5, 0, 0.5) they have no splitting that is linear in k, or one with a coefficient under 0.05 eV Å. The fit gives about 0.025, which is too small to be resolved here.", "Spins at the conduction edge: the band's two branches lie within 1 meV of each other. Near the zone-boundary point k = (0, 0, 1) they have no splitting that is linear in k, or one with a coefficient under 0.05 eV Å."]}, "run_times": {"this_property": ["r²SCAN+SOC single point with band energies (19 atoms, 49 k-points, with a search for the band edges over many further k-points): 92 s on 16 vCPUs (Intel Xeon)."]}}